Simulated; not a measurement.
{"series": "Substitutional W at the 30° Shockley partial in diamond-cubic elements", "what_changes": "the host", "about": "These values are gathered from the members' own records, and the series may have further members that aren't given here. A pair of members is compared in the methods that have both. The methods disagree on it if two put it in opposite orders, each by more than any stated margin, and it's otherwise too close to tell if one is within that margin. Signs are counted likewise. A percentage is null where the mean size is within the margin. Agreement between methods doesn't show that they're right.", "quantities": [{"quantity": "the binding energy at the best place found, with the Fermi level at mid-gap unless a note says otherwise, in eV (positive for attraction)", "methods_and_checks": ["Plane-wave PAW DFT, on periodic arrays of dislocations 1 to 4 nm apart. r²SCAN relaxed the structures, and the other methods are single points. This kind of calculation missed its small check against measurements. In Si, r²SCAN binds neutral O 44% and neutral B 90% more strongly than measured, and neutral Au 53% more weakly, though measurements average over sites. A weaker check of sites, mostly against images of nitride alloys, passed with 9 of 10: in eight cases in GaN, AlN and diamond (four from one experiment) r²SCAN puts the solute on the observed side of the core, as its size alone would, and in GaN it picks the dislocation that gathers more Al, but not the one that gathers more Mg. Binding energies in other hosts, and the charge levels, are unchecked."], "members": [{"member": "diamond", "note": "Its charge is −1 at the core and 0 in the perfect crystal.", "r²SCAN": 5.49, "HSE06": 5.31, "dielectric-dependent r²SCAN hybrid": 5.38}, {"member": "Si", "r²SCAN": 0.48, "HSE06": 0.51, "dielectric-dependent r²SCAN hybrid": 0.4}, {"member": "Ge", "note": "Its record lists doubts.", "r²SCAN": 0.26, "HSE06": 0.28, "dielectric-dependent r²SCAN hybrid": 0.26}], "agreement": {"margin": 0.03, "all methods": {"on_each_member's_sign": {"agree": 3, "disagree": 0}, "on_each_pair's_order": {"agree": 3, "disagree": 0}}, "HSE06 against r²SCAN": {"on_each_member's_sign": {"agree": 3, "disagree": 0}, "on_each_pair's_order": {"agree": 3, "disagree": 0}, "mean_difference": -0.0433, "mean_absolute_difference_as_percent_of_the_mean_size": 3.7, "mean_absolute_difference_in_changes_between_members_as_percent_of_their_mean_size": 4.0}, "dielectric-dependent r²SCAN hybrid against r²SCAN": {"on_each_member's_sign": {"agree": 3, "disagree": 0}, "on_each_pair's_order": {"agree": 3, "disagree": 0}, "mean_difference": -0.0633, "mean_absolute_difference_as_percent_of_the_mean_size": 3.0, "mean_absolute_difference_in_changes_between_members_as_percent_of_their_mean_size": 2.1}}}]}